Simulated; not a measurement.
{"formula": "ScPd4Sb", "space_group": "C2/m", "property": "orbital make-up of the electronic states", "method": {"name": "r²SCAN, with Löwdin's projections of the states", "program": "our DFT code", "known_error": "In our tests on 61 crystals, our DFT code and VASP agreed within 0.05 eV on a centre and 1 point on a share nine times in ten, but another choice of orbitals often changes a share by 10 to 60% of itself, and typically moves a centre by 0.1 eV, or by 0.3 for an early metal's d and 0.7 for a metal's p."}, "notes": ["Our DFT code projects the states on free atoms' orbitals, made orthogonal by Löwdin's method, and our own script averages over energy, so counts and shares are approximate.", "A shell's centre is the mean energy of the middle 80% of its filled states, over all its element's atoms, and its marks are the means around their 10% and 90% points. Its count includes its share of the bonds, so a formally empty shell has one too.", "Energies are from the Fermi level, and states are counted down to −12 eV, or −17 for Sc 3d, Sb 5s and Sb 5p. A shell may have gaps between its marks, so its centre is a mean and needn't be a level. Weight in a distant band can pull a mark far out, and the centre too.", "Densities of states are of both spins, and are converged to about 5%, except beside narrow peaks and in dips. Those at the Fermi level are averaged over about 0.1 eV, so beside a steep edge they take in its tail.", "The rest of the states lies in shells that aren't named, such as most elements' outer s, or in no orbital, as between the atoms. Most metals' empty p shells aren't projected on, so their neighbours' counts and shares take in part of that weight.", "The d shell of Sc is wide enough to take in part of the neighbours' states, so its weight in the filled states and at the Fermi level can be too high.", "These states are calculated without spin–orbit coupling, which would split Sb 5p."], "structure": {"cell": {"a": 4.755, "b": 8.845, "c": 4.779, "beta": 99.11}, "sites": [["Sc", "2a", 0, 0, 0], ["Pd", "4g", 0, 0.3378, 0], ["Pd", "4h", 0, 0.1633, 0.5], ["Sb", "2d", 0, 0.5, 0.5]], "relaxed_in": "r²SCAN", "starting_structure": "a calculated one from the Alexandria database"}, "values": {"filled_shells": {"Sc 3d": {"electrons_per_atom": 1.7, "centre_eV": -2.73, "lower_mark_eV": -5.3, "upper_mark_eV": -0.3}, "Pd 4d": {"electrons_per_atom": 9.4, "centre_eV": -3.0, "lower_mark_eV": -4.7, "upper_mark_eV": -1.4}, "Sb 5s": {"electrons_per_atom": 1.5, "centre_eV": -10.37, "lower_mark_eV": -11.2, "upper_mark_eV": -3.4}, "Sb 5p": {"electrons_per_atom": 3.4, "centre_eV": -4.38, "lower_mark_eV": -6.1, "upper_mark_eV": -0.8}}, "states_at_the_fermi_level_per_eV_per_atom": 0.37, "mean_states_per_eV_per_atom_in_ranges_from_the_fermi_level": {"−1.5 to 0 eV": 0.75, "−0.3 to 0 eV": 0.42, "0 to 0.3 eV": 0.4, "0 to 1.5 eV": 0.34}, "shares_at_the_fermi_level_percent": {"Pd 4d": 33, "Sc 3d": 24, "Sb 5p": 18, "Sb 5s": 2, "the rest": 22}, "states_at_the_fermi_level_per_eV_per_atom_of_its_element": {"Sc 3d": 0.55, "Pd 4d": 0.19, "Sb 5s": 0.048, "Sb 5p": 0.4}}, "ground_state": {"method": "r²SCAN", "program": "our DFT code", "energy_above_hull_meV_per_atom": 71, "magnetic_order": "none"}, "notes_on_the_results": {"notes": ["Within 1.5 eV of the Fermi level the density of states, per eV and atom and averaged over about 0.1 eV, is highest (1.83) at −1.45 eV. Within 1.5 eV of the Fermi level it is lowest (0.22) at +1.15 eV."]}, "run_times": {"this_property": ["Our DFT code, r²SCAN single point with density of states (6 atoms, 648 k-points, 3,584-point k-mesh for the density of states): 33 s on 16 vCPUs (AMD EPYC)."]}}